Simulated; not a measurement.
{"formula": "TaVMn2Fe2Ge2", "space_group": "P-4m2", "property": "magnetocrystalline anisotropy and orbital moments", "method": {"name": "r²SCAN with spin–orbit coupling, in the projected form, by second variation, summed by tetrahedra, without the spins' canting", "program": "dft", "known_error": "On 20 ferromagnetic metals in our tests, given their measured structures and orders, it had the measured easy direction for 16 and the anisotropy constant within a factor of two for 10, but another order can reverse its sign. r²SCAN has no unique form for spins that can tilt. On 60 random magnets with small cells, in the DFT code but with smearing, older PAW data and coarser k-meshes, the spin–orbit part in its multicollinear form, which we trust less, differed from the projected form's by a median of 21%, and had the other sign for 6."}, "notes": ["These values belong to the calculated collinear order, which may well not be the real one, and another order would have others.", "In the calculated order, spins are opposed in all of the Mn–V pairs at 2.64 Å and in all of the Fe–V pairs at 2.65 Å. The real crystal's pattern can be another.", "With so heavy an element, second variation can be a third off a self-consistent result.", "The anisotropy is for 0 K, and includes the dipolar energy. We haven't tested the orbital moments against measurements.", "An element's sites are numbered as they come in the structure.", "The remaining notes are on the crystal's structure and ground state.", "r²SCAN puts the magnetic metals Cr, Fe and Co too low in energy beside many of their compounds, so one that has been made can seem unstable, most of all where that element is among its competing phases.", "r²SCAN can give a metal moments that are too large, or that the real one lacks, and can choose the wrong order."], "caution": "Some of these results are doubtful; see the notes after them.", "values": {"anisotropy_constant_MJ_per_m3": 0.061, "anisotropy_energy_meV_per_magnetic_atom": 0.0084, "easy_axis": "c", "direction_is_clear_of_the_k_point_error": false, "spin_magnetisation_T": 0.89, "orbital_moments_μB": {"spins along c": {"Ta": 0.01, "V": -0.015, "Mn": 0.023, "Fe": 0.063, "Ge1": 0.011}, "spins along [110]": {"Ta": -0.044, "V": -0.03, "Mn": 0.031, "Fe": 0.086, "Ge1": -0.001}}}, "structure": {"cell": {"a": 3.78, "c": 7.684}, "sites": [["Ta", "1a", 0, 0, 0], ["V", "1c", 0.5, 0.5, 0.5], ["Mn", "2g", 0, 0.5, 0.2602], ["Fe", "2g", 0, 0.5, 0.7416], ["Ge", "1b", 0.5, 0.5, 0], ["Ge", "1d", 0, 0, 0.5]], "relaxed_in": "r²SCAN", "starting_structure": "a calculated one from the Open Quantum Materials Database"}, "ground_state": {"method": "r²SCAN", "program": "dft", "energy_above_hull_meV_per_atom": 141, "magnetic_order": "ferrimagnetic", "kind_of_order_is_decided_in_this_method": false}, "notes_on_the_results": {"notes": ["Spin–orbit coupling is added to the collinear state by second variation. In r²SCAN the spin moments within atomic spheres are Ta −0.47, V −1.70, Mn 3.14, Fe 2.54 μB. The magnetic atoms are taken to be those of V, Mn and Fe.", "The easy axis comes out as c. Spins at right angles to it, along [110], cost 0.0084 meV per magnetic atom more, so K = 0.061 MJ/m³, to within about 0.040 from the k-points and how they are summed. K is too near its error, so which direction is easier isn't settled.", "In meV per magnetic atom, the energy along [110] less that along c is made of +0.068 from spin–orbit coupling in second variation with smearing, −0.007 from removing the smearing and −0.053 from the dipolar fields between the atoms (without a sample's shape). Half the change in each element's spin–orbit energy is Ta +0.095, V +0.007, Mn +0.004, Fe −0.035, Ge +0.006. That splits what two elements cause together equally between them, and would add up to the first part if second order were exact.", "Orbital moments are means over a site's atoms, projected on orthogonalised (Löwdin) atomic orbitals, in second variation, and positive where parallel to the atom's spin.", "The anisotropy field 2|K|/M would be 0.172 T and the hardness 0.31, but no field, magnetic hardness or energy product is given as a value, since K's sign isn't settled.", "The dipolar part is summed over the spin density of the run without spin–orbit coupling. It leaves out each atom's field on itself, taking an atom to be all the points that lie nearest to it. With touching spheres as the atoms, it would be −0.051 meV per magnetic atom, in place of −0.053.", "In its projected form, r²SCAN sees the spin density only along the direction that is being tested, so a tilt of the spins away from that direction has no exchange field. Symmetry lets the spins cant when they lie along some of these directions. The projected form leaves out the energy of that canting, which can exceed the whole anisotropy, and reverse its sign.", "The finest k-mesh has 11,664 points. The directions' energies are summed on it by tetrahedra, which have no smearing but converge more slowly with the k-mesh. The density, the spin and orbital moments and the elements' shares have a Gaussian smearing of 0.1 eV. The PAW data and the cutoff, of 561 eV, are the defaults of the DFT code.", "The remaining notes are on the crystal's structure and ground state.", "The crystal's relaxation moved far from the starting structure.", "The magnetic order is undecided, since the lowest states are too close to rank with confidence."]}, "run_times": {"this_property": ["r²SCAN single point (8 atoms, 432 k-points, spin-polarised): 41 s on 4 vCPUs (Intel Xeon).", "NumPy and SciPy, dipolar sum over the spin density: 5 s on 4 vCPUs (Intel Xeon).", "r²SCAN single point with force-theorem magnetic anisotropy, continued from the converged state, 2 runs (8 atoms, 432 k-points, spin-polarised): 5.8 min (3,456-point k-mesh for the non-self-consistent bands) and 13 min (11,664-point k-mesh for the non-self-consistent bands) on 4 vCPUs (Intel Xeon).", "Together these used 80 vCPU-minutes."]}}